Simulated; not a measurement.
{"formula": "Sb3TeCl7", "space_group": "Cm", "property": "relaxed structure and formation energy", "method": {"name": "r²SCAN+rVV10", "program": "dft", "known_error": "On crystals of molecules or chains in our tests, it missed measured formation enthalpies by 0.07 eV per atom and volumes by 3% on average. Its competing phases and elements may have used any of our builds. Put on one zero, their energies agreed within 0.13 meV per atom in nine of ten, but about one magnetic run in fifty ended in another state."}, "notes": ["The values with spin–orbit coupling rest on a further run, with no atom moved. All the others leave it out.", "The hull is built from a list of measured and predicted phases of these elements, in the same method. Most of those were relaxed by a learned potential and then loosely by DFT, which in a few left the potential's cell as it was.", "A label such as Sb1 counts that element's sites, in the structure's order.", "The formation energy is relative to rhombohedral Sb, trigonal Te and Cl₂ molecules.", "Our list of phases has no other structure of this formula, so none was compared.", "The gap of a halide in r²SCAN+rVV10 is typically 25 to 35% too narrow, by our tests.", "With spin–orbit coupling a gap in r²SCAN+rVV10 is usually too narrow, so it needn't be nearer the real one than the gap without."], "caution": "Some of these results are doubtful; see the notes after them.", "values": {"formation_energy_eV_per_atom": -0.878, "energy_above_hull_meV_per_atom": 74, "cohesive_energy_eV_per_atom": 2.7, "band_gap_eV": 2.18, "gap_is_direct": false, "least_direct_gap_eV": 2.32, "density_g_per_cm3": 3.46, "volume_Å3_per_atom": 32.32, "magnetic_order": "none", "formation_energy_with_spin_orbit_eV_per_atom": -0.869, "band_gap_with_spin_orbit_eV": 2.04, "least_direct_gap_with_spin_orbit_eV": 2.19, "dimensions_of_bonding": 1, "is_polar": true, "nearest_neighbours_Å": {"Sb–Cl": 2.42, "Sb–Te": 2.83}, "neighbours": {"Sb1": "5 Cl (2 at 2.44, 2 at 3.08 and 1 at 3.34 Å, the nearest two 95° apart) and 1 Te at 2.83 Å [SbCl₂Te trigonal pyramid]", "Sb2": "5 Cl (4 at 2.42 to 2.84 and 1 at 3.20 Å) and 1 Te at 2.98 Å", "Te": "3 Sb (1 at 2.83 and 2 at 2.98 Å)", "Cl1 and Cl2": "2 Sb at 2.67 to 2.68 Å (96° apart)", "Cl3": "3 Sb (2 at 2.84 and 1 at 3.34 Å, the nearest two 90° apart)", "Cl4 and Cl5": "2 Sb (1 at 2.42 to 2.44 and 1 at 3.08 to 3.20 Å) (93 to 95° apart)"}, "shortest_distances_of_other_pairs_Å": {"Sb–Sb": 3.98}, "lowest_mixture_of_other_formulas": [{"formula": "SbCl3", "space_group": "Pnma", "share_of_atoms": 0.849, "formation_energy_eV_per_atom": -1.099, "structure_is_from": "the Materials Project"}, {"formula": "Sb2Te3", "space_group": "R-3m", "share_of_atoms": 0.151, "formation_energy_eV_per_atom": -0.128, "structure_is_from": "the Materials Project"}], "energy_above_that_mixture_meV_per_atom": 74}, "structure": {"cell": {"a": 12.496, "b": 7.975, "c": 9.673, "beta": 132.47}, "sites": [["Sb", "2a", 0, 0, 0], ["Sb", "4b", 0.2826, 0.2496, 0.4987], ["Te", "2a", 0.0446, 0, 0.3283], ["Cl", "2a", 0.4734, 0, 0.6348], ["Cl", "2a", 0.5904, 0, 0.352], ["Cl", "2a", 0.9982, 0, 0.6536], ["Cl", "4b", 0.2491, 0.2571, 0.2216], ["Cl", "4b", 0.3222, 0.2749, 0.8616]], "relaxed_in": "r²SCAN+rVV10", "before_relaxation": {"source": "a guess, made by putting other elements into a known structure and scaling its cell", "space_group": "Cm", "cell": {"a": 13.39, "b": 8.031, "c": 10.1, "beta": 131.33}, "sites": [["Sb", "2a", 0, 0, 0], ["Sb", "4b", 0.2422, 0.2465, 0.4727], ["Te", "2a", 0.0402, 0, 0.2975], ["Cl", "2a", 0.4227, 0, 0.6137], ["Cl", "2a", 0.5664, 0, 0.3325], ["Cl", "2a", 0.9368, 0, 0.6321], ["Cl", "4b", 0.2361, 0.2617, 0.2287], ["Cl", "4b", 0.3364, 0.2784, 0.8741]]}}, "notes_on_the_results": {"notes": ["DFT reaches this structure both by itself and after a learned potential has taken the relaxation's first steps. No distortion of lower symmetry was looked for, except any that an order of spins or orbitals brings, so the crystal may be unstable against one.", "The crystal's relaxation moved far from the starting structure.", "Through its 1 Te and 5 Cl, each Sb shares edges with 4 Sb.", "The strongest bonds, judged by their lengths, form chains, and the shortest contact between those is Sb–Cl at 3.20 Å.", "No moments survive from a start with parallel spins.", "The band gap is indirect, from the zone-boundary point k = (0.5, 0.5, −0.5) to the zone-boundary point k = (0, 0, 0.5). The least direct gap lies at the zone-boundary point k = (0.5, 0.5, −0.5). Here k is in the reciprocal axes of the conventional cell."]}, "run_times": {"relaxation_and_ground_state": ["The learned potential PET-MAD, first guess at the structure, which DFT may not use (11 atoms): 11 s on 4 vCPUs (Intel Xeon).", "r²SCAN+rVV10 single point, 3 runs (11 atoms): from 15 s (18 k-points) to 39 s (3×3×3 k-mesh, spin-polarised) on 4 vCPUs (Intel Xeon), summing to 91 s.", "r²SCAN+rVV10 relaxation, 4 runs (11 atoms): from 4 s (3×3×3 k-mesh, 2 steps) to 17 s (108 k-points, 2 steps) on 16 vCPUs, summing to 44 s.", "r²SCAN+rVV10 relaxation (11 atoms, 18 k-points, 2 steps): 22 s on 4 vCPUs (Intel Xeon).", "r²SCAN+rVV10 single point with band energies (11 atoms, 3×3×3 k-mesh, bands at 70 k-points): 20 s on 16 vCPUs (Intel Xeon).", "r²SCAN+rVV10 single point with band energies (11 atoms, 3×3×3 k-mesh, bands at 23 k-points): 41 s on 4 vCPUs (Intel Xeon).", "r²SCAN+rVV10+SOC single point with band energies, 2 runs (11 atoms, 18 k-points): 14 s (bands at 10 k-points) and 14 s (with a search for the band edges over many further k-points) on 16 vCPUs (Intel Xeon).", "Together these used 36 vCPU-minutes."]}}